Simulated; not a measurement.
{"step": "WO(OH)Cl2* → WOCl2* + OH*", "face": "tetragonal WSi₂(112)", "about": "Part of a network of reactions for the thermal atomic layer deposition of WSi2 on itself. The slab was cut from the crystal at rev-vdW-DF2's lattice (a = 3.226, c = 7.858 Å), and is 8.4 Å thick, with its lowest 57% of atoms held and Si outermost. In rev-vdW-DF2 it had the lowest surface energy of 19 endings of 9 low-index faces that aren't polar, each in its smallest cell, at chemical potentials midway between those of the film's equilibria with its two neighbouring solids. In rev-vdW-DF2's tests of this slab with Cl, CO and an adatom, a finer k-mesh than the energies' moved an energy of adsorption by up to 0.005 eV (0.3%), a wider cell (where the site was the same) by 0.04 eV (2.4%), and more held layers by 0.09 eV (5.5%), where the percentages are of those energies' mean size. Its outer atoms shift off their symmetric places, in patterns that lie within 0.02 eV a cell of one another. The film is taken to be this form of the crystal, though it may grow in another, or be amorphous.", "method": "Plane-wave PAW DFT in our DFT code. rev-vdW-DF2 made the structures and vibrations, from starts that learned potentials proposed, and r²SCAN+rVV10, optB88-vdW and RPBE are single points on those structures. optB88-vdW is close kin to rev-vdW-DF2, so their agreement shows little, and RPBE has no dispersion, so it binds large fragments too weakly. A star marks what is adsorbed. Each fragment is alone in its cell on a clean face, where a film that grows is crowded and rough. Energies are electronic, with no zero-point energy unless they say so. The slab is W24Si60, with its lowest 48 atoms held, in a cell of 1.24 nm² by 25 Å, with a dipole correction. Its k-mesh is 2×2 shifted for structures and 3×3 for energies, which are extrapolated from a Gaussian smearing of 0.2 eV. Each energy had a search for lower electronic states. rev-vdW-DF2's also tested for a magnet, and the other methods have spin only where it found one. Wavenumbers are with the slab held still, so by the reduced mass the stretch of a bond to one of its atoms is too low, by up to about half where that atom is much the lighter. Reactants and products are each at their lowest found, and apart, from runs that aren't among those timed here. Atoms count as bonded within 1.22 times the sum of their covalent radii plus 0.1 Å, and hollows of different stacking aren't told apart.", "search": "The learned potential PET-MAD began 18 scans and 40 guesses with the bonds half made, and refined the lowest, which it also tried at 24 other places. Another learned potential climbed from 32 copies of the lowest tops. DFT tried 4 of the lowest paths, and a lower one may exist. Moves between sites and conformers are taken to be faster than the step. One calculator jumped between all these structures, which is the likely cause of any warning on its trajectory's energy.", "known_errors": ["Against 15 barriers of small molecules on Ru, Rh, Ir and NiAl, derived from measurements (three are those of functionals that match molecular beams, one of them RPBE), the mean absolute error was 0.41 eV (46% of the mean size) in rev-vdW-DF2, 0.50 (55%) in r²SCAN+rVV10, 0.35 (39%) in optB88-vdW and 0.16 (18%) in RPBE. On average rev-vdW-DF2 put the 7 from the gas 0.56 eV (77%) too low, the 5 splittings on the surface 0.29 eV (31%) too low and the 3 recombinations 0.28 eV (22%) too high. In rev-vdW-DF2, 29 differences between them of over 0.2 eV (0.87 on average) were 58% off, and 86% had the right sign. So rev-vdW-DF2 missed our pass mark (0.2 eV and 25%, with differences under 50% off and 85% right in sign). RPBE met it. Trends between faces are barely tested. No measured case had a halogen, a precursor or a large ligand, or was on Mo or a silicide.", "In all 26 whole reactions that were checked against tabulated enthalpies (of metal halides, carbonyls and RuO₄), all four methods put the way from the gaseous precursor to the film too far uphill, by a mean 1.6 to 1.9 eV a molecule (47% to 57% of the mean size). Their spread doesn't show this error, and how it's shared among the steps is unknown.", "A random 162 steps were searched again on PET-MAD alone, about three times as hard and from another seed. In rev-vdW-DF2 its top was over 0.1 eV lower (about 14% of a typical barrier) in 24, and that much higher in 11. Only 10 of the lower ones were converged saddles that lead to the products, and those were at most 0.5 eV lower.", "As a test of the program alone, VASP made r²SCAN+rVV10 single points on the same structures for 1099 steps of smaller fragments without spin. Its barriers differed from our DFT code's by a mean 0.004 eV (0.6% of their mean size), and by at most 0.03."], "outcome": "The top is a saddle that was converged on DFT's forces, with a negative curvature along its mode. DFT relaxations from its two sides gave the structures before and after it. Those could stop at 0.05 eV/Å, so either may be a shelf and no true minimum.", "top_above_the_reactants_eV": {"rev-vdW-DF2": 0.1, "r²SCAN+rVV10": 0.02, "optB88-vdW": 0.14, "RPBE": 0.05, "range": "0.12 eV, of values near zero (0.12 eV without RPBE)"}, "reaction_energy_eV": {"rev-vdW-DF2": -0.62, "r²SCAN+rVV10": -0.83, "optB88-vdW": -0.56, "RPBE": -0.81, "range": "0.27 eV, 38% of their mean size (0.27 eV without RPBE)", "signs": "agree"}, "rates": {"about": "By transition-state theory, at kT/h over the highest in free energy of the top and the two sides, with no tunnelling, diffusion or count of equivalent paths. Where two fragments meet, a constant is per site, and is to be multiplied by both coverages. The adsorbate's atoms vibrate harmonically on a rigid slab, with imaginary modes and those under 50 cm⁻¹ raised to that, which understates the entropy of what is loosely bound.", "°C": [200, 300, 400], "forward": {"rev-vdW-DF2_zero_point_change_to_the_top_eV": -0.03, "rev-vdW-DF2_prefactor_over_the_top_at_300_°C_per_s": "1.4e+13", "log10_rate_constant_per_s": {"rev-vdW-DF2": [12.3, 12.5, 12.6], "r²SCAN+rVV10": [13.0, 13.1, 13.1], "optB88-vdW": [11.9, 12.1, 12.3], "RPBE": [12.9, 13.0, 13.1], "range": [1.1, 1.0, 0.8], "range_without_RPBE": [1.1, 1.0, 0.8]}}, "backward": {"rev-vdW-DF2_zero_point_change_to_the_top_eV": 0.0, "rev-vdW-DF2_prefactor_over_the_top_at_300_°C_per_s": "2.2e+12", "log10_rate_constant_per_s": {"rev-vdW-DF2": [4.7, 6.0, 7.0], "r²SCAN+rVV10": [3.2, 4.8, 5.9], "optB88-vdW": [4.9, 6.2, 7.1], "RPBE": [3.2, 4.8, 5.9], "range": [1.7, 1.4, 1.2], "range_without_RPBE": [1.7, 1.4, 1.2]}}}, "in_rev-vdW-DF2": {"apart": {"WO(OH)Cl2*": "W to 5 Si and 2 W; Cl to 1 Si; O to 1 Si; O to 1 Si and 1 W", "WOCl2*": "W to 4 Si and 2 W; Cl to 1 Si; O to 1 Si and 1 W", "OH*": "O to 1 Si"}, "along_the_path": {"before": {"eV_against_the_top_on_the_structures_mesh": -0.08, "parting_W1–O4_Å": 2.35, "bonded": "W to 5 Si and 2 W; Cl to 1 Si; O to 1 Si; O to 1 Si and 1 W"}, "top": {"eV_against_the_top_on_the_structures_mesh": 0.0, "parting_W1–O4_Å": 2.84, "bonded": "W to 5 Si and 2 W; Cl to 1 Si; O to 1 Si; O to 1 Si and 1 W"}, "after": {"eV_against_the_top_on_the_structures_mesh": -0.28, "parting_W1–O4_Å": 3.52, "bonded": "W to 5 Si and 2 W; O to 1 Si; O to 1 Si and 1 W"}}, "at_the_top": {"bonds_to_the_slab_Å": {"W1–Si(s)": [2.51, 2.53, 2.56, 2.61, 3.18], "W1–W(s)": [3.06, 3.11], "Cl3–Si(s)": [2.71], "O4–Si(s)": [1.69], "O6–Si(s)": [1.68], "O6–W(s)": [2.19]}, "own_bonds_Å": {"W1–Cl2": 2.45, "W1–Cl3": 2.44, "O4–H5": 0.98, "W1–O6": 2.09}, "bader_charge_e": -2.21, "bader_charges_e": {"W1": 1.03, "Cl2": -0.58, "Cl3": -0.54, "O4": -1.35, "H5": 0.59, "O6": -1.36}, "work_function_eV": {"clean": 4.63, "with_it": 5.26}, "d_band_centre_of_the_bonded_atoms_when_clean_eV": -0.31, "largest_move_of_a_slab_atom_Å": 0.69, "wavenumbers_cm-1": "91i 54 73 90 108 133 146 154 199 267 288 377 389 476 614 625 863 3483", "structure_Å": "W1 0.00 0.00 0.69; Cl2 -1.29 -0.88 2.57; Cl3 1.30 1.32 2.27; O4 1.16 -2.36 1.76; H5 0.42 -2.41 2.40; O6 -1.49 1.47 0.75; Si(s) -0.13 -0.04 -1.82; W(s) -0.82 2.39 -1.13; W(s) 2.30 -0.76 -1.18; Si(s) 1.59 1.63 -0.41; Si(s) -1.69 -1.63 -0.46; Si(s) -2.89 1.08 -0.09; Si(s) 0.73 -2.39 0.13"}}, "doubts": ["Some of these results are doubtful; see the notes after them."], "notes_on_the_results": {"doubts": ["WO(OH)Cl2* moves an atom of the slab by 1.51 Å, so it doesn't simply lie on the face as that was cut.", "The top moves distant atoms of the slab by up to 0.57 Å, so its energy may include a change of the face itself."]}, "run_times": ["a search for a fragment's poses with the learned potential PET-MAD (90 atoms): 830 s on 16 vCPUs (AMD EPYC).", "a search for a step's saddles with the learned potential PET-MAD (90 atoms): 1,442 s on 16 vCPUs (AMD EPYC).", "rev-vdW-DF2 search for a saddle and its ends in our DFT code, with the learned potential PET-MAD choosing the steps, 2 runs (90 atoms): 339 to 919 s each on 16 vCPUs (AMD EPYC).", "rev-vdW-DF2 relaxation of a slab in our DFT code (84 atoms): 26 s on 16 vCPUs (AMD EPYC).", "rev-vdW-DF2 single point on a slab in our DFT code, with a search for lower electronic states, 3 runs (84 to 90 atoms): 16 to 312 s each on 16 vCPUs (AMD EPYC).", "r²SCAN+rVV10 single point on a slab in our DFT code, with a search for lower electronic states, 2 runs (84 to 90 atoms): 82 to 167 s each on 16 vCPUs (AMD EPYC).", "optB88-vdW single point on a slab in our DFT code, with a search for lower electronic states, 2 runs (84 to 90 atoms): 29 to 55 s each on 16 vCPUs (AMD EPYC).", "RPBE single point on a slab in our DFT code, with a search for lower electronic states, 2 runs (84 to 90 atoms): 19 to 42 s each on 16 vCPUs (AMD EPYC).", "searches for saddles and their ends with a learned potential, and not DFT (90 atoms): 30 s on one shared H100.", "rev-vdW-DF2 force constants of an adsorbate by finite differences in our DFT code (90 atoms): 546 s on 16 vCPUs (AMD EPYC)."]}